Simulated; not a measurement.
{"formula": "Sc2Ir3PtSi4", "space_group": "P-4m2", "property": "electric field gradients and quadrupole couplings", "method": {"name": "r²SCAN", "program": "dft", "known_error": "These runs use's own PAW data, which differ from the ground state's."}, "notes": ["The gradients are for atoms at rest. Vzz is the tensor's principal value of largest size. A coupling is the size of eQVzz/h, for the isotope's tabulated quadrupole moment Q (Stone, IAEA, INDC(NDS)-0833, 2021). A site's number counts its element's sites in the structure's order.", "Spin–orbit coupling is left out, which can move the gradients at and beside Ir and Pt. In our tests it moved some heavy elements' by next to nothing, and Bi's in Bi₂Se₃ by over half.", "We haven't compared a gradient at Pt with measurement, so the known error doesn't cover it."], "caution": "Some of these results are doubtful; see the notes after them.", "values": {"sites": {"Sc": {"Vzz_1e21_V_per_m2": 3.07, "asymmetry": 0.11, "isotope": "45Sc", "quadrupole_coupling_size_MHz": 16.3, "highest_NQR_line_MHz": 3.49}, "Ir1": {"Vzz_1e21_V_per_m2": 0.59, "asymmetry": 0.0, "Vzz_axis": "along c", "isotope": "191Ir", "quadrupole_coupling_size_MHz": 11.6, "highest_NQR_line_MHz": 5.78}, "Ir2": {"Vzz_1e21_V_per_m2": 2.06, "asymmetry": 0.55, "Vzz_axis": "at right angles to c", "isotope": "191Ir", "quadrupole_coupling_size_MHz": 40.7, "highest_NQR_line_MHz": 21.3}, "Pt": {"Vzz_1e21_V_per_m2": 9.99, "asymmetry": 0.0}, "Si1": {"Vzz_1e21_V_per_m2": -1.45, "asymmetry": 0.0}, "Si2": {"Vzz_1e21_V_per_m2": -1.56, "asymmetry": 0.0}, "Si3": {"Vzz_1e21_V_per_m2": -3.08, "asymmetry": 0.52}}}, "structure": {"cell": {"a": 3.981, "c": 10.014}, "sites": [["Sc", "2g", 0, 0.5, 0.2574], ["Ir", "1a", 0, 0, 0], ["Ir", "2g", 0, 0.5, 0.6324], ["Pt", "1b", 0.5, 0.5, 0], ["Si", "1c", 0.5, 0.5, 0.5], ["Si", "1d", 0, 0, 0.5], ["Si", "2g", 0, 0.5, 0.8619]], "relaxed_in": "r²SCAN", "starting_structure": "a calculated one from the Alexandria database"}, "ground_state": {"method": "r²SCAN", "program": "dft", "energy_above_hull_meV_per_atom": 39, "magnetic_order": "none"}, "notes_on_the_results": {"notes": ["By Löwdin's projections in the DFT code, Ir1's d orbitals hold 8.14 electrons, and dxy + dx²−y² − (dxz + dyz)/2 − dz² is −0.15, with z along the axis of Vzz; Ir2's d orbitals hold 8.20 electrons, and dxy + dx²−y² − (dxz + dyz)/2 − dz² is 0.00, with z along the axis of Vzz. These counts move charge from anions to cations, so they compare only between sites with like neighbours, and to about 0.03 electron. A positive imbalance makes Vzz more positive, but uneven p orbitals, which aren't counted, often outweigh it.", "The gradient at Pt is what is left of large parts that cancel.", "The gradient at Ir1 and Ir2 is less sure than the known error says.", "At Sc, Pt, Si1, Si2 and Si3, a coarser mesh of k-points may change the gradient by up to a quarter, or by 0.04 × 10²¹ V/m² where it is small."]}, "run_times": {"this_property": ["r²SCAN single point with electric field gradients (10 atoms, 2,560 k-points): 2.7 min on 4 vCPUs (Intel Xeon).", "r²SCAN single point with electric field gradients on a coarser k-mesh as a check (10 atoms, 1,152 k-points): 66 s on 4 vCPUs (Intel Xeon).", "r²SCAN single point (10 atoms, 588 k-points): 16 s on 4 vCPUs (AMD EPYC).", "Together these used 16 vCPU-minutes."]}}